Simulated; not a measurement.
{"formula": "Sr2Ru2O7", "space_group": "Fd-3m", "property": "magnetic ground state among collinear orders", "method": {"name": "r²SCAN", "program": "dft", "known_error": "On oxides and halides that come out as metals without a U in our tests, it told rightly whether a magnet has a net moment or is an antiferromagnet in 25 of 44, and gave moments to 32 of 38 that have no magnetic order. Its competing phases and elements may have used one too. Put on one zero, their energies agreed within 0.13 meV per atom in nine of ten, but about one magnetic run in fifty ended in another state."}, "notes": ["The moments are spins alone, and a site's is that within a sphere whose radius is about 0.4 of its atom's shortest bond. That holds only a third to three quarters of a 4d or 5d ion's spin.", "A label such as O1 counts that element's sites, in the structure's order.", "Without a U, r²SCAN can turn an insulating oxide or halide with moments into a metal.", "r²SCAN can give a metal moments that are too large, or that the real one lacks, and can choose the wrong order."], "caution": "Some of these results are doubtful; see the notes after them.", "values": {"magnetic_order": "ferrimagnetic", "kind_of_order_is_decided_in_this_method": true, "net_moment_μB_per_formula_unit": 0.17, "magnetisation_T": 0.014, "site_moments_μB": {"Ru": [1.42, -1.42], "O1": 0.16, "O2": [0.22, -0.22, 0.0]}, "spin_polarisation_at_fermi_level_percent": -61, "list_of_orders": [{"order": "the ground state's order (spins opposed in 2/3 of the Ru–Ru pairs at 3.70 Å and 2/3 at 6.41 Å)", "energy_meV_per_magnetic_atom": -83}, {"order": "spins opposed in 2/3 of the Ru–Ru pairs at 3.70 Å and 1/3 at 6.41 Å", "energy_meV_per_magnetic_atom": -75}, {"order": "spins opposed in half of the Ru–Ru pairs at 3.70 Å and half at 6.41 Å", "energy_meV_per_magnetic_atom": -64}, {"order": "spins opposed in 1/3 of the Ru–Ru pairs at 3.70 Å and 2/3 at 6.41 Å", "energy_meV_per_magnetic_atom": -36}, {"order": "parallel spins", "energy_meV_per_magnetic_atom": 0}]}, "structure": {"origin_choice": 2, "cell": {"a": 10.439}, "sites": [["Sr", "16c", 0, 0, 0], ["Ru", "16d", 0.5, 0.5, 0.5], ["O", "8a", 0.125, 0.125, 0.125], ["O", "48f", 0.4354, 0.125, 0.125]], "relaxed_in": "r²SCAN", "starting_structure": "a calculated one from the Alexandria database"}, "ground_state": {"method": "r²SCAN", "program": "dft", "energy_above_hull_meV_per_atom": 81}, "notes_on_the_results": {"notes": ["By their coarse meshes of k-points, the list's energies can be several meV off.", "The polarisation is averaged over about 0.1 eV, and is negative since it favours the minority spin.", "Spins are opposed in 2/3 of the Ru–Ru pairs at 3.69 Å.", "This is the lowest state found from six collinear starts. The list's distances and energies, per Ru, are from rougher runs with fewer k-points, on the structure relaxed from parallel spins. With the two compared states relaxed and with the full k-points, this state lies 93 meV per Ru below parallel spins. The list leaves out the state without moments, which lies at +285.", "In its magnetic order, a distortion strains the crystal by up to 0.3% and shifts atoms by up to 0.03 Å, which is averaged out in the structure that is given.", "The ground state leaves out spin–orbit coupling, which is strong on Ru, and can change or remove the moments, and with them the order and any gap."]}}